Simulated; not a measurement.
{"formula": "MgRh6Zn", "space_group": "C2/m", "property": "relaxed structure and formation energy", "method": {"name": "r²SCAN", "program": "dft", "known_error": "On alloys and other crystals with few anions or none in our tests, it missed measured formation enthalpies by 0.05 eV per atom and volumes by 1.5% on average. Its competing phases and elements may have used any of our builds. Put on one zero, their energies agreed within 0.13 meV per atom in nine of ten, but about one magnetic run in fifty ended in another state."}, "notes": ["A learned potential took the relaxation's first steps, and DFT finished it. No distortion of lower symmetry was looked for, except any that an order of spins or orbitals brings, so the crystal may be unstable against one.", "The hull is built from a list of measured and predicted phases of these elements, in the same method. Most of those were relaxed by a learned potential and then loosely by DFT, which in a few left the potential's cell as it was.", "In our tests the cohesive energies of 22 transition metals missed by 0.4 eV per atom on average, and a compound carries its elements' errors in proportion.", "The states at the Fermi level are averaged over about 0.1 eV.", "A label such as Rh1 counts that element's sites, in the structure's order.", "The formation energy is relative to hcp Mg, fcc Rh and hcp Zn.", "Our list of phases has no other structure of this formula, so none was compared."], "structure": {"cell": {"a": 8.524, "b": 3.814, "c": 7.63, "beta": 116.6}, "sites": [["Mg", "2a", 0, 0, 0], ["Rh", "4i", 0.2492, 0, 0.8726], ["Rh", "4i", 0.2504, 0, 0.3768], ["Rh", "4i", 0.4991, 0, 0.254], ["Zn", "2c", 0, 0, 0.5]], "relaxed_in": "r²SCAN", "before_relaxation": {"source": "a calculated one from the Alexandria database", "space_group": "C2/m", "cell": {"a": 8.619, "b": 3.851, "c": 7.714, "beta": 116.56}, "sites": [["Mg", "2a", 0, 0, 0], ["Rh", "4i", 0.2494, 0, 0.8731], ["Rh", "4i", 0.2502, 0, 0.3763], ["Rh", "4i", 0.4991, 0, 0.2536], ["Zn", "2c", 0, 0, 0.5]]}}, "values": {"formation_energy_eV_per_atom": -0.215, "energy_above_hull_meV_per_atom": 36, "cohesive_energy_eV_per_atom": 4.69, "band_gap_eV": 0.0, "states_at_fermi_level_per_eV_per_atom": 0.65, "unenhanced_sommerfeld_coefficient_mJ_per_K2_per_mol_of_atoms": 1.54, "density_g_per_cm3": 10.59, "volume_Å3_per_atom": 13.86, "magnetic_order": "none", "dimensions_of_bonding": 3, "is_polar": false, "nearest_neighbours_Å": {"Rh–Rh": 2.67, "Rh–Zn": 2.67, "Mg–Rh": 2.7}, "neighbours": {"Mg": "12 Rh (6 at 2.70, 2 at 2.71 and 4 at 2.72 Å) [cuboctahedron]", "Rh1": "1 Zn at 2.68 Å, 8 Rh (4 at 2.69, 3 at 2.72 and 1 at 2.73 Å) and 3 Mg at 2.70 Å [cuboctahedron]", "Rh2": "8 Rh at 2.67 to 2.70 Å, 3 Zn at 2.69 Å and 1 Mg at 2.71 Å [cuboctahedron]", "Rh3": "8 Rh at 2.67 to 2.73 Å, 2 Zn at 2.67 Å and 2 Mg at 2.72 Å [cuboctahedron]", "Zn": "12 Rh (4 at 2.67, 2 at 2.68 and 6 at 2.69 Å) [cuboctahedron]"}, "shortest_distances_of_other_pairs_Å": {"Mg–Mg": 3.81, "Zn–Zn": 3.81, "Mg–Zn": 3.82}, "lowest_mixture_of_other_formulas": [{"formula": "MgRh7", "space_group": "Fm-3m", "share_of_atoms": 0.5, "formation_energy_eV_per_atom": -0.15, "structure_is_from": "Alexandria"}, {"formula": "MgRh3", "space_group": "Imm2", "share_of_atoms": 0.25, "formation_energy_eV_per_atom": -0.267, "structure_is_from": "the Materials Project"}, {"formula": "RhZn", "space_group": "Pm-3m", "share_of_atoms": 0.25, "formation_energy_eV_per_atom": -0.436, "structure_is_from": "the Materials Project"}], "energy_above_that_mixture_meV_per_atom": 36}, "notes_on_the_results": {"notes": ["No lower state came from starting with parallel or opposed spins."]}, "run_times": {"relaxation_and_ground_state": ["The learned potential PET-MAD, first guess at the structure, which DFT may not use (8 atoms): 12 s on 4 vCPUs (Intel Xeon).", "r²SCAN single point, 10 runs (8 atoms): from 11 s (288 k-points, light settings) to 42 s (288 k-points, spin-polarised, light settings) on 4 vCPUs (AMD EPYC), summing to 3.7 min.", "r²SCAN single point, 3 runs: from 11 s (8 atoms, 882 k-points) to 16 s (16 atoms, 144 k-points, spin-polarised, light settings) on 16 vCPUs, summing to 40 s.", "r²SCAN relaxation (8 atoms, 400 k-points, 6 steps): 13 s on 16 vCPUs (AMD EPYC).", "r²SCAN single point with band energies (8 atoms, 400 k-points, bands at 546 k-points): 12 s on 16 vCPUs (AMD EPYC).", "Together these used 33 vCPU-minutes."]}}